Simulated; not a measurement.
{"formula": "Pd6Al5", "space_group": "Immm", "property": "plasma frequency and Fermi velocity", "method": {"name": "r²SCAN", "program": "The DFT code and BoltzTraP2 26.3.1", "known_error": "In our tests on 28 metals, its plasma frequencies missed the measured ones by 13% in the median and were mostly too high, most of all in the magnets Fe and FeSn, at 1.7 and 2.6 times the measured."}, "notes": ["BoltzTraP2 interpolated the bands from 1513 irreducible k-points. The sums over the Fermi surface are at 300 K, without spin–orbit coupling. The plasma frequency is Drude's, unscreened. All electrons are taken to have one mean free path λ, which isn't calculated. Correlations that make electrons heavier are left out."], "structure": {"cell": {"a": 4.322, "b": 5.825, "c": 12.946}, "sites": [["Pd", "4g", 0, 0.2541, 0], ["Pd", "8l", 0, 0.2476, 0.3378], ["Al", "2b", 0, 0.5, 0.5], ["Al", "4i", 0, 0, 0.166], ["Al", "4j", 0.5, 0, 0.33]], "relaxed_in": "r²SCAN", "starting_structure": "a calculated one from the Alexandria database"}, "values": {"plasma_frequency_eV": 5.65, "rms_fermi_velocity_1e5_m_per_s": 7.45, "resistivity_times_mean_free_path_1e-16_ohm_m2": 12.5, "lowest_plasma_frequency_eV": 5.16, "highest_plasma_frequency_eV": 6.27, "resistivity_times_mean_free_path_along_best_axis_1e-16_ohm_m2": 10.5, "resistivity_times_mean_free_path_along_worst_axis_1e-16_ohm_m2": 13.9}, "ground_state": {"method": "r²SCAN", "program": "dft", "energy_above_hull_meV_per_atom": 75, "magnetic_order": "none"}, "notes_on_the_results": {"notes": ["The plasma frequency is 6.27 eV along a, 5.45 along c and 5.16 along b, with a root mean square of 5.65. On their own k-mesh, these sums have 0.33 states per eV and atom at the Fermi level.", "The resistivity times λ is 10.5 × 10⁻¹⁶ Ω m² along a, 13.7 along b and 13.9 along c, with a harmonic mean of 12.5."]}, "run_times": {"this_property": ["r²SCAN single point with band energies, 8 runs (11 atoms, 320 k-points): from 7 s (bands at 93 k-points) to 18 s (bands at 757 k-points) on 16 vCPUs, summing to 1.8 min.", "BoltzTraP2, band interpolation and Boltzmann transport, 4 runs (11 atoms): from 9 s (6 bands, 93 irreducible k-points) to 21 s (7 bands, 1,513 irreducible k-points) on 4 vCPUs (AMD EPYC), summing to 53 s.", "Together these used 32 vCPU-minutes."]}}